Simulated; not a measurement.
{"formula": "Cd5SeS4", "space_group": "R3m", "property": "point defect", "of": {"defect": "Fe on Cd's site", "site": ["Cd", "3a", 0, 0, 0]}, "method": {"name": "r²SCAN+rVV10 supercell at one k-point, searched from several starting structures in PBEsol, corrected for its size, and set against HSE06's band edges", "program": "VASP 6.6.1, with our DFT code for the band edges and the permittivity, and pydefect 0.10.1 for the correction", "known_error": "Twenty-nine levels of Ti to Cu, nearly all in tetrahedral semiconductors, were 0.2 eV from measured ones on average, but both in gaps of over 3.5 eV were 0.8 too high; formation energies were 0.5 eV off for Schottky and Frenkel pairs, nearly all in halides, and a like calculation of neutral oxygen vacancies was 0.8 eV off."}, "notes": ["Where Fe has a partly filled d or f shell, its levels are less sure, since r²SCAN misplaces such a shell.", "An electron that might trap itself beside it wasn't sought. Places off the site weren't searched at a charge of 0, and so small an ion may lie lower at one. Only the nearest neighbours are listed, so longer bonds may be left out.", "The remaining notes are on the crystal's structure and ground state.", "The gap in r²SCAN+rVV10 is typically 20 to 30% too narrow, by our tests."], "caution": "Some of these results are doubtful; see the notes after them.", "structure": {"cell": {"a": 4.171, "c": 51.133}, "sites": [["Cd", "3a", 0, 0, 0], ["Cd", "3a", 0, 0, 0.1965], ["Cd", "3a", 0, 0, 0.3987], ["Cd", "3a", 0, 0, 0.5955], ["Cd", "3a", 0, 0, 0.7976], ["Se", "3a", 0, 0, 0.6471], ["S", "3a", 0, 0, 0.0494], ["S", "3a", 0, 0, 0.2461], ["S", "3a", 0, 0, 0.4483], ["S", "3a", 0, 0, 0.8472]], "relaxed_in": "r²SCAN+rVV10", "starting_structure": "a calculated one from the Alexandria database"}, "values": {"host_band_gap_eV": 1.71, "stable_charges": [1, 0], "transition_levels": [{"charges": "+1/0", "above_valence_band_eV": 0.91, "below_conduction_band_eV": 0.81}], "formation_energy_with_fermi_level_at_valence_band_top_eV": {"+1": -0.6, "0": 0.3, "-1": 2.66}, "formation_energy_with_fermi_level_in_mid_gap_eV": 0.25, "growth_for_these_energies": {"favours_the_defect": "most", "chemical_potentials_from_elements_at_0_K_eV": {"Fe": 0.0, "Cd": -0.51}, "in_equilibrium_with": ["the phases into which the crystal would decompose, in its place", "solid CdSe from the Materials Project", "solid FeS from the Materials Project"]}, "unpaired_electrons": {"+1": 5, "0": 4}, "capture_of_a_carrier": {"charge_before": 0, "captures": "hole", "zero_phonon_line_eV": 0.9, "relaxation_energy_eV": 0.25, "mean_phonon_energy_meV": 27, "huang_rhys_factor": 9.0, "classical_barrier_to_nonradiative_capture_eV": 0.44, "emission_peak_if_radiative_eV": 0.66, "emission_width_at_300_K_eV": 0.28}}, "ground_state": {"method": "r²SCAN+rVV10", "program": "our DFT code", "energy_above_hull_meV_per_atom": 7, "magnetic_order": "none"}, "notes_on_the_results": {"notes": ["Charges from +2 to −4 were calculated, in a supercell of 70 atoms whose images lie 11.0 Å apart. There, at one k-point, VASP relaxed 37 defect structures with PBEsol, and then, with r²SCAN+rVV10, the best at each charge that the defect held. A relaxation stops, often at its first step in the second functional, once it is predicted to gain under 4 meV more in the first or 8 meV in the second, and that gain is counted. One that runs out of steps may have up to 50 meV left. The size correction (after Kumagai and Oba) uses a static permittivity of 9.1 to 9.2 by axis. Of three sites it is on the one that is lowest at a charge of 0, by 0.19 and 0.22 eV in PBEsol. Its other charges were started only there, and on another site its levels may differ. Of the five sites that Cd has, only three were calculated.", "Aligned by the mean electrostatic potential, HSE06's valence-band top lies 0.30 eV below r²SCAN+rVV10's, and its conduction-band bottom 0.26 eV above r²SCAN+rVV10's, whose gap is 1.15 eV with the supercell's settings. Unless it is said below, a deep level stays put while those edges move, so its depth changes by that edge's shift.", "At a charge of 0, with four unpaired electrons and 93% of the atoms' spin on one Fe, it has 1 S at 2.33 Å and 3 Se at 2.44 Å, where Cd had 1 S at 2.53 Å and 3 Se at 2.61 Å. At a charge of +1, with five unpaired electrons and 84% of the atoms' spin on one Fe, it has 1 S at 2.28 Å and 3 Se at 2.39 Å, where Cd had 1 S at 2.53 Å and 3 Se at 2.61 Å.", "These energies put the crystal 7 meV per atom above its competing phases, which is within the functional's error, so the chemical potentials are those at which those phases coexist.", "At a charge of 0 the defect can capture a hole from the valence-band top, which frees 0.90 eV. The atoms then move, by 1.9 amu^½ Å in mass-weighted distance, and give 0.25 eV to phonons, so the emission peaks at 0.66 eV. Of that relaxation, 0.10 eV is the correction for the cell's size, mostly for the ions' polarisation beyond it. The motion and its forces are only those within the cell. By the forces that set off that motion, the phonons' mean energy is 27 meV, and so the Huang–Rhys factor is 9.0. That makes the band 0.19 eV wide at half its height in the cold, and 0.28 eV at 300 K. The two states' parabolas cross 0.44 eV up, which is the classical barrier to capture without light. Any error in HSE06's gap passes into these energies. Stiff modes rule the phonons' mean energy, so the Huang–Rhys factor is a lower bound. This isn't the light of a transition within Fe's own d or f shells, which wasn't calculated. In our tests in GaN, this method's emission peaks were 0.15 to 0.9 eV too low.", "With the Fermi level at the valence-band top, the formation energy is 7.14 eV at a charge of −2 and 8.41 eV at −3. By these runs those charges are never stable, and in a larger cell the defect may not keep them.", "With the Fermi level less than 0.60 eV above the valence-band top its energy is below zero, so it would form until it had pushed the Fermi level back."]}, "run_times": {"this_property": ["Our DFT code, r²SCAN single point, 2 runs (10 atoms): 5 s (49 k-points) and 12 s (196 k-points) on 4 vCPUs (Intel Xeon).", "Our DFT code, r²SCAN single point with band energies, 3 runs (10 atoms): from 11 s (100 k-points, bands at 4 k-points) to 26 s (49 k-points, bands at 3 k-points) on 4 vCPUs (Intel Xeon), summing to 53 s.", "Our DFT code, HSE06 single point (10 atoms, 100 k-points): 60 s on 16 vCPUs (Intel Xeon).", "Our DFT code, r²SCAN DFPT Γ-point phonons, permittivity and Born charges with their ground state (10 atoms, 121 k-points, 864-point k-mesh for the field's response in a reduced basis): 24 min on 16 vCPUs (Intel Xeon).", "pydefect, finite-size charge corrections, 40 runs: 2 to 4 s each on 4 vCPUs, summing to 1.7 min.", "Its runs, timed or not, include those on the perfect crystal, and any on an element, but not those behind its hull of competing phases."]}}